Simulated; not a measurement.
{"material": "amorphous Y₀.₈Zn₀.₂O₁.₄ on GaN", "family": "amorphous insulators on GaN and silicon carbide", "design": {"channel": "GaN", "host": "Y", "guest": "Zn", "share": 0.2, "nitrogen": 0}, "what": "band alignment of amorphous Y₀.₈Zn₀.₂O₁.₄ on GaN(0001)", "method": "The line-up is the mean of 10 stacks in r²SCAN, and the insulator's edges are the median of 6 vibrating cells in dielectric-dependent PBE0. All were quenched with the learned potential PET-MAD. The channel's edges are HSE06's, with spin–orbit coupling. The code is our DFT code, but for the channel's lattice and spin–orbit shift and the permittivity, which are VASP's. The interfaces are abrupt, with no interlayer. A stack has a gap if r²SCAN gives it over 0.3 eV at its one k-point. The others are averaged in, and the barriers are unsound if they are the majority. The optical permittivity is from r²SCAN in VASP.", "check_against_measurements": {"summary": "Barriers for holes were compared with 18 photoemission values from three groups, mostly of simple oxides on GaN. A change of insulator within one group's values was 0.63 eV off, against 1.03 eV for predicting no change, but among the metal oxides alone it was hardly better than predicting no change. Barriers for electrons failed the same check (1.6 eV off, no better than no change), and oxynitrides, the interface's own dipole and the other properties are unchecked.", "properties": {"barrier for holes": {"bar": "missed, with an error in a change of 0.63 eV, where 0.5 was allowed and predicting no change gives 1.03", "least_change_taken_as_resolved": "0.65 eV"}}, "failed": {"barrier for electrons": "an error in a change of 1.63 eV, against a bar of 0.50 and 1.60 for predicting no change"}}, "known_limit": "Against 12 measured cases on GaN and SiC, ten of this method's conduction edges were within about 0.8 eV, as often high as low. MgO's was about 3 eV too low, and that of an oxide of Al and Ti 1.5 eV too high. So a change in the barrier for electrons between insulators was no better than predicting none.", "caveats": ["By our own rule, a cell is partly crystallised if its cations' strongest Bragg peak is over half a perfect crystal's. Glassy ones have 0.15 to 0.4 of it, and some lie between.", "The hybrid's gaps of these glasses can miss those of real films by about 2 eV either way. Silica's is 9.9 eV against a measured 8.9 (Afanas'ev and Stesmans, 2000), and MgO's barriers on GaN are 2.3 eV for holes and 0.1 for electrons, against a measured 1.2 and 2.8 (Supardan and colleagues, 2019)."], "percent_of_stacks_with_a_gap": 100.0, "channel_gap_ev": 3.154, "values": {"electron_barrier_ev": 1.233, "hole_barrier_ev": 0.94, "insulator_gap_ev": 5.327, "density_g_cm3": 5.015, "optical_permittivity": 3.792}, "standard_errors_of_sampling": {"electron_barrier_ev": 0.182, "hole_barrier_ev": 0.164, "insulator_gap_ev": 0.105, "density_g_cm3": 0.043, "optical_permittivity": 0.03}, "partly_crystallised_but_counted_with_the_rest": {"stacks": "0 of 10", "cells_of_the_glass": "0 of 6"}, "definitions": "The barrier for holes is the channel's valence edge less the insulator's, and that for electrons is the insulator's conduction edge less the channel's. By our own rule, the glass's valence edge passes over one filled level for every 20 anions, which in oxides usually puts it 0.2 to 0.7 eV under the highest, and with nitrogen can put it further. Its conduction edge passes over up to as many empty levels that are spread over fewer than ten atoms.", "run_times": ["r²SCAN and HSE06 on the channel's crystal in our DFT code (4 atoms): 11 s on 16 vCPUs (Intel Xeon).", "melt, quench and vibrations of the glass with PET-MAD, 6 runs (108 atoms): 1,676 to 2,705 s each on 4 vCPUs (AMD EPYC).", "r²SCAN relaxation of the glass in our DFT code, 6 runs (108 atoms): 111 to 340 s each on 16 vCPUs (Intel Xeon).", "levels of the glass in our DFT code, once with HSE06 and twice with dielectric-dependent PBE0, 6 runs (108 atoms): 413 to 805 s each on 16 vCPUs (Intel Xeon).", "melt and quench of the insulator on the channel with PET-MAD, 10 runs (285 atoms): 758 to 1,518 s each on 16 vCPUs (AMD EPYC, Intel Xeon).", "r²SCAN relaxation of the stack in our DFT code, 10 runs (375 atoms): 410 to 1,072 s each on 16 vCPUs (Intel Xeon)."]}